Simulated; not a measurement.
{"formula": "Mg2CdO3", "space_group": "Cc", "property": "large polarons", "method": {"name": "r²SCAN, by Fröhlich's model and Feynman's solution of it, from the band masses, the Born charges and the vibrations at Γ", "program": "dft", "known_error": "In our tests on six simple semiconductors and halides, the electrons' coupling lay within 20% of the value that follows from measurements in five (listed by Devreese, arXiv:cond-mat/0004497) and was half of it in CuCl (whose measured phonon we took from memory), and holes, edges of d or f bands and compounds of Pb, Bi or Po weren't tested."}, "notes": ["Masses are in electron masses, at the polar phonons' energy from each band edge, and α is the Fröhlich coupling. The model leaves out short-range forces, which can trap a carrier whatever its α.", "Here k is in the reciprocal vectors of the cell that is given.", "The remaining notes are on the crystal's structure and ground state.", "The gap of an oxide of Zn, Cd, In or tetravalent Sn in r²SCAN is often half the real one."], "caution": "The crystal's structure or ground state is in some doubt; see the notes after the results.", "values": {"electron_frohlich_coupling": 1.11, "electron_polaron_binding_meV": 80, "electron_polaron_mass_m_e": 0.4, "hole_frohlich_coupling": 4.68, "hole_polaron_binding_meV": 357, "hole_polaron_mass_m_e": null, "mean_longitudinal_polar_phonon_meV": 71}, "structure": {"cell": {"a": 5.773, "b": 10.069, "c": 5.73, "beta": 108.78}, "sites": [["Mg", "4a", 0, 0.0827, 0], ["Mg", "4a", 0.0006, 0.2448, 0.4994], ["Cd", "4a", 0.0028, 0.4135, 0.0071], ["O", "4a", 0.3568, 0.0992, 0.1043], ["O", "4a", 0.362, 0.2666, 0.6335], ["O", "4a", 0.4041, 0.4187, 0.1359]], "relaxed_in": "r²SCAN", "starting_structure": "a calculated one from the Alexandria database"}, "ground_state": {"method": "r²SCAN", "program": "dft", "energy_above_hull_meV_per_atom": 126, "magnetic_order": "none"}, "notes_on_the_results": {"notes": ["ε∞ is 3.50 and ε₀ is 6.88, and 1/ε∞ − 1/ε₀, as a mean over directions, is 0.140. The longitudinal polar modes that screen most lie between 55 and 81 meV.", "Electrons, at Γ: the conductivity mass is 0.33, and α uses ⟨√m⟩² = 0.32. Summed over the polar modes, α is 1.11, and with a mean phonon of 71 meV the length √(ħ/2mω) is 12.9 Å. The polaron is bound by 80.5 meV, and its mass is 0.40.", "Holes, at the zone-boundary point k = (0, 1, 0): the conductivity mass is 5.3, and α uses ⟨√m⟩² = 5.6. Summed over the polar modes, α is 4.68, and with a mean phonon of 71 meV the length √(ħ/2mω) is 3.1 Å. The polaron is bound by 357 meV, and its mass is 26. With the band's anisotropy, the coupling adds to the polaron's mass, to first order, as α = 6.21 would in a round band. By direction and band, the masses run from about 1.9 to 18 or more, so one mass stands for them only roughly. The polaron's mass counts as no value, since at so strong a coupling it rises steeply with any error in α, and the carrier may trap itself. Many carriers would lie further from the edge than the band was followed, so the conductivity mass and the polaron's mass are rough. At Γ the valence bands are within 0.04 eV of this edge, which a parabola with that conductivity mass wouldn't be, so the holes' values are rough.", "Each band within 0.12 eV of an edge is calculated out to 0.4 Å⁻¹ from it, and interpolated smoothly between the calculated directions. The conductivity mass is from the carriers' mean squared speed in those bands, by Boltzmann's weights. Their kT is set to two fifths of the phonons' energy, so that a parabolic band's current would be carried at that energy.", "For the coupling and the range of masses, a band is taken as a parabola in each direction, which understates α and the polaron's mass where it flattens further out. Where it doesn't reach the phonons' energy, the parabola is fitted where it comes nearest to that, and is rough. In the coupling, a split-off band counts by its Boltzmann factor at 300 K, or is left out if it's over 0.04 eV away and flat in some direction. A polaron's mass is the conductivity mass times the factor that Feynman's whole solution gives for the ellipsoid that best fits its band.", "The remaining notes are on the crystal's structure and ground state.", "Another structure of this formula, one from OQMD in space group P-3m1, lies 72 meV per atom below the crystal."]}, "run_times": {"this_property": ["r²SCAN DFPT Γ-point phonons, permittivity and Born charges with their ground state (12 atoms, 96 k-points, further k-points of its own for the field's response): 75 s on 16 vCPUs (AMD EPYC).", "r²SCAN single point with band energies, 2 runs (12 atoms, 4×4×4 k-mesh, bands at 105 k-points): 9 to 10 s each on 16 vCPUs (AMD EPYC).", "Together these used 25 vCPU-minutes."]}}